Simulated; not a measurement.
{"formula": "V3Rh2Pt3", "space_group": "Immm", "property": "relaxed structure and formation energy", "method": {"name": "r²SCAN", "program": "dft", "known_error": "On magnetic metals in our tests, it missed measured formation enthalpies by 0.08 eV per atom and volumes by 2% on average. Its competing phases and elements may have used any of our builds. Put on one zero, their energies agreed within 0.13 meV per atom in nine of ten, but about one magnetic run in fifty ended in another state."}, "notes": ["A learned potential took the relaxation's first steps, and DFT finished it. No distortion of lower symmetry was looked for, except any that an order of spins or orbitals brings, so the crystal may be unstable against one.", "The values with spin–orbit coupling rest on a further run, with no atom moved and the spins started along c. All the others leave it out.", "The hull is built from a list of measured and predicted phases of these elements, in the same method. Most of those were relaxed by a learned potential and then loosely by DFT, which in a few left the potential's cell as it was.", "In our tests the cohesive energies of 22 transition metals missed by 0.4 eV per atom on average, and a compound carries its elements' errors in proportion.", "The states at the Fermi level are averaged over about 0.1 eV.", "A label such as V1 counts that element's sites, in the structure's order.", "The formation energy is relative to bcc V, fcc Rh and fcc Pt.", "Our list of phases has no other structure of this formula, so none was compared.", "r²SCAN can give a metal moments that are too large, or that the real one lacks, and can choose the wrong order.", "r²SCAN's large moments on V made several metals' volumes over 5% too large in our tests."], "values": {"formation_energy_eV_per_atom": -0.545, "energy_above_hull_meV_per_atom": 34, "cohesive_energy_eV_per_atom": 5.79, "band_gap_eV": 0.0, "states_at_fermi_level_per_eV_per_atom": 0.65, "unenhanced_sommerfeld_coefficient_mJ_per_K2_per_mol_of_atoms": 1.52, "density_g_per_cm3": 13.82, "volume_Å3_per_atom": 14.17, "magnetic_order": "antiferromagnetic", "kind_of_order_is_decided_in_this_method": true, "net_moment_μB_per_formula_unit": 0.0, "formation_energy_with_spin_orbit_eV_per_atom": -0.539, "band_gap_with_spin_orbit_eV": 0.0, "states_at_fermi_level_with_spin_orbit_per_eV_per_atom": 0.66, "dimensions_of_bonding": 3, "is_polar": false, "nearest_neighbours_Å": {"V–Rh": 2.57, "V–Pt": 2.67, "Pt–Pt": 2.7}, "neighbours": {"V1": "8 Pt (4 at 2.67 and 4 at 2.72 Å) and 4 V at 2.84 Å [cuboctahedron]", "V2": "4 Rh (2 at 2.57 and 2 at 2.65 Å), 6 Pt (4 at 2.72 and 2 at 2.81 Å) and 2 V at 2.84 Å [cuboctahedron]", "Rh": "4 V (2 at 2.57 and 2 at 2.65 Å), 4 Rh at 2.72 Å and 4 Pt (2 at 2.73 and 2 at 2.76 Å) [cuboctahedron]", "Pt1": "4 Pt at 2.70 Å and 8 V (4 at 2.72 and 4 at 2.81 Å) [cuboctahedron]", "Pt2": "6 V (2 at 2.67 and 4 at 2.72 Å), 2 Pt at 2.70 Å and 4 Rh (2 at 2.73 and 2 at 2.76 Å) [cuboctahedron]"}, "lowest_mixture_of_other_formulas": [{"formula": "VPt", "space_group": "Pmma", "share_of_atoms": 0.45, "formation_energy_eV_per_atom": -0.678, "structure_is_from": "the Materials Project"}, {"formula": "V2Rh5Pt", "space_group": "Amm2", "share_of_atoms": 0.4, "formation_energy_eV_per_atom": -0.453, "structure_is_from": "OQMD"}, {"formula": "VPt2", "space_group": "Immm", "share_of_atoms": 0.15, "formation_energy_eV_per_atom": -0.615, "structure_is_from": "the Materials Project"}], "energy_above_that_mixture_meV_per_atom": 34}, "structure": {"cell": {"a": 3.803, "b": 3.881, "c": 15.369}, "sites": [["V", "2a", 0, 0, 0], ["V", "4j", 0.5, 0, 0.365], ["Rh", "4i", 0, 0, 0.2527], ["Pt", "2c", 0.5, 0.5, 0], ["Pt", "4j", 0.5, 0, 0.1221]], "relaxed_in": "r²SCAN", "before_relaxation": {"source": "a calculated one from the Alexandria database", "space_group": "Immm", "cell": {"a": 3.84, "b": 3.901, "c": 15.274}, "sites": [["V", "2a", 0, 0, 0], ["V", "4j", 0.5, 0, 0.3688], ["Rh", "4i", 0, 0, 0.2538], ["Pt", "2c", 0.5, 0.5, 0], ["Pt", "4j", 0.5, 0, 0.1214]]}}, "run_times": {"relaxation_and_ground_state": ["The learned potential PET-OMat, first guess at the structure, which DFT may not use (8 atoms): 12 s on 4 vCPUs (AMD EPYC).", "r²SCAN single point (8 atoms, 72 k-points, spin-polarised): 3.1 min on 4 vCPUs (AMD EPYC).", "r²SCAN relaxation, 3 runs (spin-polarised): from 20 s (8 atoms, 384 k-points, 6 steps) to 72 s (16 atoms, 400 k-points, 5 steps) on 16 vCPUs (AMD EPYC), summing to 2.7 min.", "r²SCAN single point, 8 runs (8 atoms, light settings): from 13 s (384 k-points) to 27 s (384 k-points, spin-polarised) on 4 vCPUs (AMD EPYC), summing to 3.0 min.", "r²SCAN single point, 10 runs (spin-polarised): from 13 s (16 atoms, 196 k-points, light settings) to 80 s (16 atoms, 400 k-points) on 16 vCPUs (AMD EPYC), summing to 5.1 min.", "r²SCAN single point with band energies, 2 runs (16 atoms, 400 k-points, spin-polarised): 71 s (bands at 250 k-points) and 89 s (bands at 249 k-points) on 16 vCPUs (AMD EPYC).", "r²SCAN single point with density of states (16 atoms, 96 k-points, 768-point k-mesh for the density of states, spin-polarised): 52 s on 16 vCPUs (AMD EPYC).", "r²SCAN+SOC single point with density of states (16 atoms, 96 k-points, 768-point k-mesh for the density of states): 5.8 min on 16 vCPUs (Intel Xeon).", "Together these used 5.0 vCPU-hours."]}}